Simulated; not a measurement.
{"formula": "Pr3NbO4Cl6", "space_group": "P6_3/m", "property": "Bader charges", "method": {"name": "r²SCAN, with Bader's analysis of the density", "program": "our DFT code", "known_error": "In our tests on ten compounds of lanthanides with 4f in the core, our DFT code's charge on the lanthanide was 0.03 to 0.08 e higher than VASP's, and no other element's differed by more."}, "notes": ["A Bader charge is not an oxidation state: in a salt it's usually smaller, and in an alloy it also counts how the atoms share the space.", "Our own script averages the atoms' charges, and gives any maximum of the density on a bond between two like atoms of a non-metal or metalloid to those atoms.", "The remaining notes are on the crystal's structure and ground state.", "Pr is calculated as trivalent, with its 4f electrons held in the core, so their moment and levels are left out. Its PAW file is pslibrary's, regenerated with an added f projector that was set by agreement with VASP.", "Pr's filled 4f level can really lie above the anions' bands, and narrow the gap greatly.", "The gap in r²SCAN is usually too narrow, unless a real 4f level lies inside it."], "values": {"mean_charges_e": {"Pr": 2.23, "Nb": 2.84, "O": -1.26, "Cl": -0.75}, "mean_basin_volumes_Å3": {"Pr": 18.0, "Nb": 9.9, "O": 13.5, "Cl": 26.8}}, "structure": {"cell": {"a": 12.829, "c": 3.978}, "sites": [["Pr", "6h", 0.3966, 0.115, 0.25], ["Nb", "2c", "1/3", "2/3", 0.25], ["O", "2d", "2/3", "1/3", 0.25], ["O", "6h", 0.2012, 0.6925, 0.25], ["Cl", "6h", 0.1018, 0.2479, 0.25], ["Cl", "6h", 0.4445, 0.3734, 0.25]], "relaxed_in": "r²SCAN", "starting_structure": "a calculated one from the Materials Project"}, "ground_state": {"method": "r²SCAN", "program": "our DFT code", "energy_above_hull_meV_per_atom": 9, "magnetic_order_without_4f_moments": "none"}, "run_times": {"this_property": ["Our DFT code, r²SCAN single point with Bader charges (28 atoms, 90 k-points): 19 s on 16 vCPUs (AMD EPYC)."]}}